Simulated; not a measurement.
{"formula": "YSc2Cu", "space_group": "Cmcm", "property": "Bader charges", "method": {"name": "r²SCAN, with Bader's analysis of the density", "program": "our DFT code", "known_error": "In our tests on over 100 crystals, our DFT code's and VASP's mean charges of an element differed by 0.01 e in the median, and by about 0.3 e at most, in perchlorates, where our DFT code's match a calculation with all the electrons."}, "notes": ["A Bader charge is not an oxidation state: in a salt it's usually smaller, and in an alloy it also counts how the atoms share the space.", "Our own script averages the atoms' charges, and gives any maximum of the density on a bond between two like atoms of a non-metal or metalloid to those atoms.", "Electrons between the atoms, as in an electride, count as an atom's unless the density has a maximum there."], "caution": "The crystal's structure or ground state is in some doubt; see the notes after the results.", "structure": {"cell": {"a": 4.683, "b": 11.025, "c": 7.18}, "sites": [["Y", "4c", 0, 0.0526, 0.25], ["Sc", "8f", 0, 0.345, 0.038], ["Cu", "4c", 0, 0.7942, 0.25]], "relaxed_in": "r²SCAN", "starting_structure": "a calculated one from the Alexandria database"}, "values": {"mean_charges_e": {"Y": 1.2, "Sc": 0.84, "Cu": -2.87}, "mean_basin_volumes_Å3": {"Y": 21.2, "Sc": 18.4, "Cu": 34.6}}, "ground_state": {"method": "r²SCAN", "program": "our DFT code", "energy_above_hull_meV_per_atom": 39, "magnetic_order": "antiferromagnetic"}, "notes_on_the_results": {"notes": ["The remaining notes are on the crystal's structure and ground state.", "Only some starts reach its moments, and DFT often gives such a metal moments that the real one lacks, so this one's may not be real."]}, "run_times": {"this_property": ["Our DFT code, r²SCAN single point with Bader charges, 2 runs (16 atoms, 288 k-points, spin-polarised): 2.7 to 2.8 min each on 16 vCPUs (AMD EPYC)."]}}